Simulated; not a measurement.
{"formula": "Th2CoSi2", "space_group": "C2/m", "property": "plasma frequency and Fermi velocity", "method": {"name": "r²SCAN", "program": "The DFT code and BoltzTraP2 26.3.1", "known_error": "In our tests on 28 metals, its plasma frequencies missed the measured ones by 13% in the median and were mostly too high, most of all in the magnets Fe and FeSn, at 1.7 and 2.6 times the measured."}, "notes": ["BoltzTraP2 interpolated the bands from 2770 irreducible k-points. The sums over the Fermi surface are at 300 K, without spin–orbit coupling. The plasma frequency is Drude's, unscreened. All electrons are taken to have one mean free path λ, which isn't calculated. Correlations that make electrons heavier are left out.", "These are the figures of the magnetic order that is given, and can change much with that order.", "The remaining notes are on the crystal's structure and ground state.", "r²SCAN puts the magnetic metals Cr, Fe and Co too low in energy beside many of their compounds, so one that has been made can seem unstable, most of all where that element is among its competing phases.", "r²SCAN can give a metal moments that are too large, or that the real one lacks, and can choose the wrong order."], "caution": "The crystal's structure or ground state is in some doubt; see the notes after the results.", "values": {"plasma_frequency_eV": 1.74, "rms_fermi_velocity_1e5_m_per_s": 1.78, "resistivity_times_mean_free_path_1e-16_ohm_m2": 32.2, "lowest_plasma_frequency_eV": 1.53, "highest_plasma_frequency_eV": 1.94, "resistivity_times_mean_free_path_along_best_axis_1e-16_ohm_m2": 26.0, "resistivity_times_mean_free_path_along_worst_axis_1e-16_ohm_m2": 39.3}, "structure": {"cell": {"a": 10.902, "b": 4.056, "c": 10.751, "beta": 116.84}, "sites": [["Th", "4i", 0.1069, 0, 0.3954], ["Th", "4i", 0.2913, 0, 0.8599], ["Co", "4i", 0.4504, 0, 0.1952], ["Si", "4i", 0.0348, 0, 0.9089], ["Si", "4i", 0.388, 0, 0.3779]], "relaxed_in": "r²SCAN", "starting_structure": "a calculated one from the Alexandria database"}, "ground_state": {"method": "r²SCAN", "program": "dft", "energy_above_hull_meV_per_atom": 29, "magnetic_order": "antiferromagnetic", "kind_of_order_is_decided_in_this_method": false}, "notes_on_the_results": {"notes": ["The plasma frequency is 1.94 eV along b, 1.72 at 6° from a and 1.53 at 6° from the normal to the ab plane, with a root mean square of 1.74. On their own k-mesh, these sums have 0.78 states per eV and atom at the Fermi level.", "The resistivity times λ is 26.0 × 10⁻¹⁶ Ω m² along b, 34.1 at 13° from the normal to the bc plane and 39.3 at 13° from c, with a harmonic mean of 32.2.", "The remaining notes are on the crystal's structure and ground state.", "The magnetic order is undecided, since the lowest states are too close to rank with confidence."]}, "run_times": {"this_property": ["r²SCAN single point with band energies, 17 runs (20 atoms, 256 k-points, spin-polarised): from 89 s (bands at 60 k-points) to 4.5 min (bands at 396 k-points) on 16 vCPUs (Intel Xeon), summing to 53 min.", "BoltzTraP2, band interpolation and Boltzmann transport, 5 runs (20 atoms, 22 bands): from 3 s (60 irreducible k-points) to 46 s (2,770 irreducible k-points) on 4 vCPUs, summing to 65 s.", "Together these used 14 vCPU-hours."]}}